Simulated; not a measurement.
{"formula": "BaSi(PO4)2", "space_group": "C2/m", "property": "large polarons", "method": {"name": "r²SCAN, by Fröhlich's model and Feynman's solution of it, from the band masses, the Born charges and the vibrations at Γ", "program": "dft", "known_error": "In our tests on six simple semiconductors and halides, the electrons' coupling lay within 20% of the value that follows from measurements in five (listed by Devreese, arXiv:cond-mat/0004497) and was half of it in CuCl (whose measured phonon we took from memory), and holes, edges of d or f bands and compounds of Pb, Bi or Po weren't tested."}, "notes": ["Masses are in electron masses, at the polar phonons' energy from each band edge, and α is the Fröhlich coupling. The model leaves out short-range forces, which can trap a carrier whatever its α.", "Here k is in the reciprocal vectors of the cell that is given.", "The remaining notes are on the crystal's structure and ground state.", "The gap in r²SCAN is typically 20 to 30% too narrow, by our tests."], "caution": "Some of these results are doubtful; see the notes after them.", "structure": {"cell": {"a": 7.902, "b": 4.974, "c": 7.658, "beta": 94.73}, "sites": [["Ba", "2a", 0, 0, 0], ["Si", "2c", 0, 0, 0.5], ["P", "4i", 0.3658, 0, 0.6909], ["O", "4i", 0.2171, 0, 0.5524], ["O", "4i", 0.3203, 0, 0.8793], ["O", "8j", 0.0233, 0.2478, 0.3348]], "relaxed_in": "r²SCAN", "starting_structure": "a calculated one from the Open Quantum Materials Database"}, "values": {"electron_frohlich_coupling": 2.83, "electron_polaron_binding_meV": 184, "electron_polaron_mass_m_e": 0.95, "hole_frohlich_coupling": null, "hole_polaron_binding_meV": null, "hole_polaron_mass_m_e": null, "mean_longitudinal_polar_phonon_meV": 63}, "ground_state": {"method": "r²SCAN", "program": "dft", "energy_above_hull_meV_per_atom": 0, "magnetic_order": "none"}, "notes_on_the_results": {"notes": ["ε∞ is 2.72 and ε₀ is 7.99, and 1/ε∞ − 1/ε₀, as a mean over directions, is 0.241. The longitudinal polar modes that screen most lie between 14 and 152 meV. One mean stands for them only roughly.", "Electrons, at Γ: the conductivity mass is 0.53, and α uses ⟨√m⟩² = 0.53. Summed over the polar modes, α is 2.83, and with a mean phonon of 63 meV the length √(ħ/2mω) is 10.7 Å. The polaron is bound by 184 meV, and its mass is 0.95.", "Holes, at the zone-boundary point k = (0, 0, 0.5): the conductivity mass is 2.1, and α uses ⟨√m⟩² = 2.8. Summed over the polar modes, α is 6.45, and with a mean phonon of 62 meV the length √(ħ/2mω) is 4.7 Å. The polaron is bound by 455 meV, and its mass is 91. With the band's anisotropy, the coupling is taken to add to the polaron's mass as α = 8.43 would in a round band. By direction and band, the masses run from about 1.0 to 12 or more, so one mass stands for them only roughly. The polaron's binding and mass are unsure, since so strongly coupled a carrier may well trap itself and hop, which a large polaron's model doesn't describe. None of these numbers for the holes counts as a value, since in r²SCAN another valley at the zone-boundary point k = (1, 0, 0), or a flat stretch of the band, lies within 0.05 eV of their edge, and the model leaves that out."]}, "run_times": {"this_property": ["r²SCAN DFPT Γ-point phonons, permittivity and Born charges with their ground state (12 atoms, 64 k-points, 64-point k-mesh for the density and further k-points of its own for the field's response): 18 s on 16 vCPUs (AMD EPYC).", "r²SCAN single point with band energies, 5 runs (12 atoms, 64 k-points): from 5 s (bands at 5 k-points) to 16 s (bands at 105 k-points) on 4 vCPUs (AMD EPYC), summing to 53 s.", "Together these used 8.3 vCPU-minutes."]}}